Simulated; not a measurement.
{"formula": "Cu2InSeS2", "space_group": "Cc", "property": "Bader charges", "method": {"name": "r²SCAN, with Bader's analysis of the density", "program": "our DFT code", "known_error": "In our tests on over 100 crystals, our DFT code's and VASP's mean charges of an element differed by 0.01 e in the median, and by about 0.3 e at most, in perchlorates, where our DFT code's match a calculation with all the electrons."}, "notes": ["Sites are numbered by element in the order of the structure's list, and are given only where an element's atoms differ by 0.05 e or more.", "A Bader charge is not an oxidation state: in a salt it's usually smaller, and in an alloy it also counts how the atoms share the space.", "Our own script averages the atoms' charges, and gives any maximum of the density on a bond between two like atoms of a non-metal or metalloid to those atoms.", "Electrons between the atoms, as in an electride, count as an atom's unless the density has a maximum there."], "values": {"mean_charges_e": {"Cu": 0.55, "In": 1.25, "Se": -0.65, "S": -0.85}, "charges_of_unlike_sites_e": {"S1": -0.88, "S2": -0.82}, "mean_basin_volumes_Å3": {"Cu": 14.0, "In": 19.1, "Se": 27.9, "S": 25.0}}, "structure": {"cell": {"a": 6.745, "b": 11.7, "c": 6.699, "beta": 109}, "sites": [["Cu", "4a", 0, 0.0898, 0], ["Cu", "4a", 0.0071, 0.2544, 0.4813], ["In", "4a", 0.4976, 0.0906, 0.4955], ["Se", "4a", 0.4017, 0.4152, 0.1249], ["S", "4a", 0.3611, 0.0927, 0.1001], ["S", "4a", 0.3632, 0.262, 0.6253]], "relaxed_in": "r²SCAN", "starting_structure": "a calculated one from the Open Quantum Materials Database"}, "ground_state": {"method": "r²SCAN", "program": "our DFT code", "energy_above_hull_meV_per_atom": 5, "magnetic_order": "none"}, "run_times": {"this_property": ["Our DFT code, r²SCAN single point with Bader charges (12 atoms, 360 k-points): 41 s on 16 vCPUs (AMD EPYC)."]}}